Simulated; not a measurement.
{"formula": "Mg2TiIr3", "space_group": "Cmmm", "property": "Mössbauer parameters", "of": {"nucleus": "193Ir"}, "method": {"name": "r²SCAN", "program": "dft", "known_error": "In our tests its isomer shifts missed 7 measured ones by 0.12 mm/s on average, of a range of 2.5, but none was in an alloy."}, "notes": ["The isomer shift is against Ir metal, from the density at the nucleus by a straight line that is fitted to the measured shifts of 7 sites. So few sites make the known error itself unsure, and five of them are complex ions, which we calculated in salts of our own choice. We have compared this nucleus's splitting with measurement in only one oxide, where they agreed.", "Spin–orbit coupling is left out, which can move the gradients at and beside Ir. In our tests it moved some heavy elements' by next to nothing, and Bi's in Bi₂Se₃ by over half."], "values": {"sites": {"Ir1": {"isomer_shift_mm_per_s": 0.25, "quadrupole_splitting_mm_per_s": null}, "Ir2": {"isomer_shift_mm_per_s": 0.42, "quadrupole_splitting_mm_per_s": null}}, "mean_isomer_shift_mm_per_s": 0.36}, "structure": {"cell": {"a": 4.36, "b": 13.061, "c": 6.177}, "sites": [["Mg", "2a", 0, 0, 0], ["Mg", "2d", 0, 0, 0.5], ["Mg", "4i", 0, 0.3331, 0], ["Ti", "4j", 0, 0.3366, 0.5], ["Ir", "4l", 0, 0.5, 0.2537], ["Ir", "8n", 0, 0.1692, 0.2585]], "relaxed_in": "r²SCAN", "starting_structure": "a calculated one from the Alexandria database"}, "ground_state": {"method": "r²SCAN", "program": "dft", "energy_above_hull_meV_per_atom": 0, "magnetic_order": "none"}, "notes_on_the_results": {"notes": ["The parameters are for atoms at rest. They are calculated with harder PAW data than usual. Velocities are for the γ ray of 73 keV. A site's number counts its element's sites in the structure's order.", "At Ir1 the quadrupole splitting comes out as 0.70 mm/s in size. That isn't given as a value, since a coarser mesh of k-points changes it by 0.18 mm/s.", "At Ir2 the quadrupole splitting comes out as 0.47 mm/s in size. That isn't given as a value, since a coarser mesh of k-points changes it by 0.21 mm/s."]}, "run_times": {"this_property": ["r²SCAN single point with electric field gradients (12 atoms, 1,050 k-points, 800 eV cutoff): 62 s on 16 vCPUs (AMD EPYC).", "r²SCAN single point with electric field gradients (12 atoms, 480 k-points, 800 eV cutoff): 1.7 min on 4 vCPUs (AMD EPYC).", "Together these used 23 vCPU-minutes."]}}